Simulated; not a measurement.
{"material": "amorphous SiO₂/largely crystalline HfO₂ with an oxide layer of 75% Ca and 25% V", "family": "dipole layers between amorphous silica and largely crystalline hafnia", "design": {"dopant": "Ca", "codopant": "V", "share": 25}, "added_cations_1e14_per_cm2": {"Ca": 5.44, "V": 1.81}, "method": "Learned potentials made this structure. NEP89 quenched the two films, and PET-MAD relaxed them, and then, with every mass set to 25 u, melted the middle of the stack at 5000 K, held it at 3200 K for 4.5 ps, cooled it to 1400 K in 9 ps and then to 100 K, and relaxed it. r²SCAN at 500 eV (PAW, Γ point, dipole correction) then relaxed it for up to 12 steps, towards 0.12 eV/Å. Atoms tagged 0 stayed where the potentials put them, and those tagged 2 moved as one body. The undoped stacks' and crystalline oxides' values were calculated beforehand in the DFT code, with the same PAW files. A threshold shift is the vacuum step of a blank, which is the same stack with a layer of HfO₂, less this stack's.", "check_against_measurements": "This method missed its check: for six elements, differences between mean shifts were 0.32 V off, where 0.25 was allowed and predicting no change gives 0.44. That supports a large change's direction, and not its size. The other quantities are unchecked. No measured shift was compared for Ca. No measured shift was compared for V.", "limits": "There is no silicon channel, gate metal or fixed charge, and the layer was put at the interface by hand. The potentials have no explicit long-range electrostatics. PET-MAD's energies favour large dipoles more than r²SCAN's do, so it probably exaggerates differences between layers. The slab's free faces can set its gap. The melt's height is fixed by an assumed volume for each oxide, which the added thickness mostly repeats.", "note": "This is one small glass. Its step scatters from glass to glass by 0.6 to 1.2 V, depending on the layer, so only the mean of many is a prediction. A state's shares are as the DFT code divides it among the atoms, and another division would give other shares.", "zero_of_the_shifts": "The blank only adds HfO₂ to HfO₂, which should shift nothing, yet its vacuum step lies 0.26 ± 0.05 V from that of the stack with no layer, for an unknown cause. So the zero of these shifts is unsure by about that much, and those from the blank were mostly more negative than the measured ones.", "threshold_shift_of_all_cells_V": {"mean": -0.585, "standard_error": 0.078, "cells": 127, "mean_from_the_stack_with_no_layer": -0.326}, "r2SCAN": {"vacuum_step_hafnia_less_silica_eV": -1.859, "slab_gap_eV": 1.842, "highest_filled_state_shares": {"O": 0.95, "Si": 0.05, "Hf": 0.0, "V": 0.0, "Ca": 0.0}, "lowest_empty_state_shares": {"O": 0.26, "Si": 0.0, "Hf": 0.04, "V": 0.7, "Ca": 0.0}, "threshold_shift_V": 0.03, "largest_force_left_eV_per_angstrom": 0.034, "dopants": {"Ca": {"effective_coordination_number": 5.35, "oxygen_bond_angstrom": 2.356, "share_of_its_oxygens_on_Si": 0.33, "share_of_its_oxygens_on_Hf": 0.67}, "V": {"effective_coordination_number": 3.9, "oxygen_bond_angstrom": 1.736, "share_of_its_oxygens_on_Si": 0.11, "share_of_its_oxygens_on_Hf": 0.78}}, "Si_O_Si_bridges": 46, "oxygens_on_one_Si": 5, "O_O_bonds": 0}, "structure_from_the_learned_potentials": {"cell_angstrom": [10.5, 10.5, 29.0], "elements": "O O Si O O Si O O O O Si Si O Si O O Si Si Si O Si O O O Si Si O O O O Si Si O O O O Si O O O O O Si O Si Si O Si O O O O Si O O O O O O O O Si O Si Si Si O O Si O O O O O Hf O O O O O O Hf Hf Hf Hf O Hf Hf O O O O O O O Hf O Hf O O O O O O Hf O Hf Hf O O Hf O Hf O O O O O Hf Hf Hf O O Hf O O O Hf O O O Hf Hf O O Hf O O O O Hf Hf O O V O Ca O Ca Ca Ca O O O V Ca O O Ca O O O O", "tags": "1001110011011110011100101001010001101000000101000011000101100111111101012112212121111221111122222121122112221122212211111111222211122122121122221111111111111111111", "positions_angstrom": [[10.131, 7.672, 9.825], [4.109, 6.675, 7.437], [1.584, 4.051, 7.96], [0.818, 8.593, 12.57], [8.028, 6.023, 10.41], [3.19, 6.384, 11.052], [2.352, 7.379, 5.683], [8.678, 5.124, 7.577], [5.468, 1.737, 10.091], [8.272, 3.668, 9.528], [1.629, 8.667, 6.404], [9.207, 6.974, 10.963], [3.238, 9.573, 12.277], [1.152, 8.218, 9.534], [4.824, 3.423, 15.114], [1.655, 8.47, 8.03], [7.398, 9.168, 8.493], [2.683, 3.389, 10.8], [7.575, 9.431, 11.585], [3.952, 2.895, 11.928], [3.836, 0.393, 6.262], [2.869, 3.189, 7.492], [1.584, 2.034, 14.732], [0.127, 3.354, 7.796], [0.987, 2.263, 13.203], [7.943, 5.652, 6.213], [7.91, 9.407, 5.393], [1.37, 9.632, 10.336], [6.96, 10.434, 7.573], [2.089, 7.033, 10.067], [5.672, 6.67, 7.856], [6.789, 10.482, 5.952], [5.194, 10.15, 5.712], [2.892, 1.888, 9.971], [5.976, 9.334, 11.949], [5.534, 3.272, 6.618], [1.666, 9.856, 11.921], [0.074, 8.82, 5.916], [6.182, 8.06, 8.552], [6.534, 6.389, 6.525], [7.602, 4.289, 5.34], [2.514, 9.981, 6.01], [3.943, 3.288, 6.262], [4.273, 9.939, 10.0], [9.007, 8.393, 6.119], [4.5, 9.067, 11.331], [3.984, 0.674, 7.867], [2.973, 6.073, 6.431], [8.116, 2.613, 7.243], [3.692, 1.853, 5.508], [2.464, 6.439, 12.525], [3.58, 4.889, 10.733], [9.042, 3.619, 8.091], [3.614, 4.779, 5.608], [7.008, 1.477, 5.308], [8.338, 10.439, 12.533], [8.846, 6.849, 5.566], [4.421, 7.456, 11.089], [10.235, 6.233, 12.036], [8.65, 8.45, 7.717], [5.913, 5.393, 8.824], [4.12, 0.973, 9.459], [1.673, 4.042, 9.583], [0.995, 6.978, 12.856], [5.443, 2.689, 11.431], [7.096, 4.79, 9.889], [8.399, 8.039, 11.878], [6.339, 4.022, 11.115], [7.038, 2.917, 6.077], [7.724, 9.674, 9.975], [1.665, 5.462, 7.182], [6.056, 2.01, 12.846], [0.486, 5.938, 23.686], [6.412, 7.864, 18.706], [2.935, 3.944, 19.564], [8.126, 7.68, 21.677], [5.406, 0.684, 21.872], [6.188, 8.966, 16.214], [8.171, 2.428, 23.632], [4.105, 9.392, 19.935], [0.481, 2.438, 23.691], [5.065, 9.246, 17.876], [2.41, 7.93, 19.552], [6.439, 3.746, 16.485], [5.224, 6.017, 18.627], [0.479, 9.441, 23.692], [6.879, 4.179, 23.259], [8.419, 7.753, 19.379], [9.361, 9.475, 19.981], [1.49, 9.379, 15.4], [6.768, 5.553, 19.712], [9.749, 4.032, 18.068], [8.127, 4.177, 21.674], [8.171, 9.424, 23.638], [5.406, 4.184, 21.869], [1.628, 7.69, 23.263], [0.156, 0.686, 21.875], [3.058, 0.706, 19.507], [2.876, 7.695, 21.676], [4.263, 2.306, 20.046], [8.822, 1.073, 18.024], [8.126, 0.676, 21.679], [5.406, 7.687, 21.871], [9.275, 2.412, 20.111], [7.499, 7.331, 16.437], [0.154, 7.689, 21.876], [4.291, 2.435, 22.158], [6.877, 7.68, 23.262], [7.044, 3.27, 18.311], [3.777, 5.994, 20.069], [1.626, 0.689, 23.266], [8.176, 5.924, 23.632], [9.542, 2.433, 22.161], [3.529, 0.142, 17.558], [5.73, 2.432, 23.686], [2.922, 9.44, 23.637], [0.854, 1.019, 17.377], [8.976, 0.506, 15.293], [8.346, 4.3, 19.518], [7.73, 0.043, 16.756], [2.193, 0.53, 15.961], [8.07, 3.833, 15.471], [8.533, 8.835, 17.442], [10.416, 0.806, 19.194], [2.877, 4.187, 21.673], [2.927, 5.939, 23.627], [2.924, 2.442, 23.635], [9.544, 5.933, 22.16], [6.468, 1.575, 15.601], [4.257, 4.315, 18.105], [0.914, 7.363, 18.352], [9.54, 9.436, 22.164], [6.875, 0.679, 23.264], [6.24, 0.247, 18.238], [5.733, 5.933, 23.683], [4.294, 5.936, 22.155], [9.436, 6.021, 20.072], [0.156, 4.184, 21.875], [0.699, 5.348, 16.485], [1.667, 2.173, 19.551], [1.631, 4.186, 23.261], [4.289, 9.436, 22.162], [5.729, 9.432, 23.69], [2.877, 0.693, 21.68], [0.118, 5.571, 18.004], [8.801, 6.4, 17.778], [8.195, 1.802, 13.598], [1.38, 5.018, 19.096], [7.019, 1.435, 19.8], [9.677, 9.141, 14.144], [9.478, 5.252, 14.265], [3.996, 0.792, 14.764], [1.022, 0.689, 12.582], [8.401, 7.225, 14.791], [5.18, 1.914, 14.475], [1.88, 7.361, 16.192], [6.149, 5.763, 16.722], [1.53, 9.817, 19.57], [10.008, 2.497, 16.219], [0.663, 6.773, 14.383], [10.063, 2.943, 13.618], [3.689, 7.608, 17.934], [1.564, 3.214, 12.036]]}, "structure_after_r2SCAN": {"cell_angstrom": [10.5, 10.5, 29.0], "elements": "O O Si O O Si O O O O Si Si O Si O O Si Si Si O Si O O O Si Si O O O O Si Si O O O O Si O O O O O Si O Si Si O Si O O O O Si O O O O O O O O Si O Si Si Si O O Si O O O O O Hf O O O O O O Hf Hf Hf Hf O Hf Hf O O O O O O O Hf O Hf O O O O O O Hf O Hf Hf O O Hf O Hf O O O O O Hf Hf Hf O O Hf O O O Hf O O O Hf Hf O O Hf O O O O Hf Hf O O V O Ca O Ca Ca Ca O O O V Ca O O Ca O O O O", "tags": "1001110011011110011100101001010001101000000101000011000101100111111101012112212121111221111122222121122112221122212211111111222211122122121122221111111111111111111", "positions_angstrom": [[10.115, 7.775, 9.8], [4.109, 6.675, 7.437], [1.584, 4.051, 7.96], [0.799, 8.657, 12.469], [8.052, 6.064, 10.317], [3.182, 6.46, 11.081], [2.352, 7.379, 5.683], [8.678, 5.124, 7.577], [5.46, 1.864, 9.991], [8.27, 3.675, 9.524], [1.629, 8.667, 6.404], [9.199, 7.022, 10.902], [3.221, 9.643, 12.259], [1.143, 8.29, 9.53], [4.769, 3.442, 14.957], [1.655, 8.47, 8.03], [7.398, 9.168, 8.493], [2.69, 3.452, 10.791], [7.567, 9.443, 11.577], [3.975, 2.966, 11.898], [3.836, 0.393, 6.262], [2.869, 3.189, 7.492], [1.539, 2.107, 14.675], [0.127, 3.354, 7.796], [0.962, 2.331, 13.142], [7.943, 5.652, 6.213], [7.91, 9.407, 5.393], [1.388, 9.728, 10.277], [6.96, 10.434, 7.573], [2.055, 7.116, 10.129], [5.672, 6.67, 7.856], [6.789, 10.482, 5.952], [5.194, 10.15, 5.712], [2.887, 1.93, 9.978], [5.977, 9.379, 11.985], [5.534, 3.272, 6.618], [1.66, 9.933, 11.865], [0.074, 8.82, 5.916], [6.182, 8.06, 8.552], [6.534, 6.389, 6.525], [7.602, 4.289, 5.34], [2.514, 9.981, 6.01], [3.943, 3.288, 6.262], [4.331, 10.024, 10.021], [9.007, 8.393, 6.119], [4.505, 9.138, 11.345], [3.984, 0.674, 7.867], [2.973, 6.073, 6.431], [8.116, 2.613, 7.243], [3.692, 1.853, 5.508], [2.453, 6.51, 12.559], [3.562, 4.97, 10.736], [9.042, 3.619, 8.091], [3.614, 4.779, 5.608], [7.008, 1.477, 5.308], [8.368, 10.439, 12.503], [8.846, 6.849, 5.566], [4.411, 7.528, 11.109], [10.247, 6.267, 11.938], [8.65, 8.45, 7.717], [5.913, 5.393, 8.824], [4.121, 1.034, 9.44], [1.681, 4.084, 9.574], [0.959, 7.049, 12.779], [5.455, 2.759, 11.363], [7.112, 4.819, 9.862], [8.358, 8.03, 11.846], [6.371, 4.089, 11.122], [7.038, 2.917, 6.077], [7.706, 9.692, 9.97], [1.665, 5.462, 7.182], [6.054, 1.998, 12.732], [0.488, 5.894, 23.495], [6.389, 7.874, 18.504], [2.972, 3.9, 19.362], [8.128, 7.636, 21.486], [5.408, 0.64, 21.681], [6.168, 8.979, 16.029], [8.173, 2.384, 23.44], [4.094, 9.351, 19.748], [0.483, 2.394, 23.5], [5.032, 9.236, 17.674], [2.412, 7.894, 19.368], [6.365, 3.745, 16.343], [5.243, 6.022, 18.459], [0.481, 9.397, 23.501], [6.88, 4.135, 23.068], [8.397, 7.693, 19.182], [9.352, 9.41, 19.804], [1.446, 9.404, 15.253], [6.827, 5.622, 19.531], [9.734, 4.023, 17.882], [8.128, 4.133, 21.482], [8.172, 9.381, 23.446], [5.407, 4.14, 21.678], [1.63, 7.646, 23.072], [0.158, 0.642, 21.684], [3.044, 0.673, 19.33], [2.878, 7.651, 21.485], [4.278, 2.256, 19.858], [8.752, 1.014, 17.932], [8.128, 0.632, 21.488], [5.407, 7.643, 21.68], [9.296, 2.399, 19.929], [7.458, 7.331, 16.252], [0.156, 7.645, 21.685], [4.292, 2.391, 21.967], [6.879, 7.636, 23.07], [7.033, 3.267, 18.156], [3.783, 5.949, 19.88], [1.628, 0.645, 23.075], [8.177, 5.88, 23.441], [9.544, 2.39, 21.969], [3.484, 0.125, 17.374], [5.731, 2.388, 23.495], [2.924, 9.396, 23.445], [0.794, 1.002, 17.234], [8.95, 0.554, 15.195], [8.354, 4.269, 19.336], [7.685, 0.04, 16.608], [2.145, 0.546, 15.823], [7.992, 3.847, 15.331], [8.504, 8.826, 17.253], [10.382, 0.751, 19.033], [2.879, 4.143, 21.482], [2.929, 5.895, 23.436], [2.926, 2.398, 23.443], [9.546, 5.889, 21.968], [6.396, 1.58, 15.467], [4.327, 4.276, 17.925], [0.912, 7.32, 18.163], [9.542, 9.392, 21.972], [6.877, 0.635, 23.072], [6.169, 0.252, 18.066], [5.735, 5.889, 23.492], [4.296, 5.892, 21.963], [9.471, 5.976, 19.872], [0.158, 4.14, 21.684], [0.651, 5.329, 16.264], [1.689, 2.151, 19.362], [1.633, 4.143, 23.07], [4.291, 9.392, 21.97], [5.73, 9.388, 23.498], [2.878, 0.649, 21.488], [0.125, 5.554, 17.803], [8.804, 6.398, 17.568], [8.168, 1.829, 13.512], [1.436, 4.952, 18.805], [6.997, 1.416, 19.614], [9.676, 9.152, 14.086], [9.422, 5.275, 14.13], [3.933, 0.812, 14.604], [1.018, 0.766, 12.518], [8.336, 7.234, 14.611], [5.124, 1.929, 14.325], [1.868, 7.363, 16.002], [6.125, 5.767, 16.559], [1.529, 9.765, 19.398], [9.976, 2.534, 16.078], [0.533, 6.888, 14.289], [10.025, 2.992, 13.529], [3.681, 7.579, 17.75], [1.581, 3.306, 12.028]]}, "run_times": ["melt and quench of 2 cells with the learned potential PET-MAD, 64 runs (163 atoms): 2,409 to 5,309 s each on 4 vCPUs (AMD EPYC, Intel Xeon).", "r²SCAN relaxation, 127 runs (163 atoms): 123 to 1,104 s each on 16 vCPUs (AMD EPYC, Intel Xeon).", "HSE06 single point, 4 runs (163 atoms): 705 to 958 s each on 16 vCPUs (AMD EPYC, Intel Xeon)."]}